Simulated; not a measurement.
{"formula": "Hg2P2Se6", "space_group": "C2/c", "property": "point defect", "of": {"defect": "Br on Se's site", "site": ["Se", "8f", 0.2142, 0.1096, 0.1583]}, "method": {"name": "DD-RSH-CAM supercell at one k-point, with the atoms held where r²SCAN+rVV10 left them after a search in PBEsol, and corrected for its size", "program": "VASP 6.6.1, with our DFT code for the band gap and the permittivities, and pydefect 0.10.1 for the correction", "known_error": "Seventeen donors' levels were 0.19 eV from measured ones on average, but the six deeper than 0.1 eV were 0.4 off and the worst 1.7."}, "notes": ["VASP then ran DD-RSH-CAM on four of the defect's structures and on the perfect cell, with the atoms held. Those are the states that were stable in r²SCAN or might become so, and the hybrid hasn't tested any other charge. The valence-band top is the perfect cell's highest level, moved by r²SCAN's step from its k-point to the true top, and the gap of 2.1 eV is DD-RSH-CAM's by our DFT code. These values leave out spin–orbit coupling, which narrows the ground state's gap by 0.04 eV. DD-RSH-CAM's share of exact exchange falls from 100% at short range to 12% at long range, which is the inverse of the crystal's electronic permittivity, and is half way between at 0.4 Å.", "Only the nearest neighbours are listed, so longer bonds may be left out.", "The remaining notes are on the crystal's structure and ground state.", "The gap in r²SCAN+rVV10 is typically 20 to 30% too narrow, by our tests."], "structure": {"cell": {"a": 6.572, "b": 11.445, "c": 13.691, "beta": 98.28}, "sites": [["Hg", "8f", 0.1765, 0.0918, 0.4393], ["P", "8f", 0.206, 0.2339, 0.9168], ["Se", "8f", 0.1188, 0.4186, 0.1227], ["Se", "8f", 0.1279, 0.1996, 0.6124], ["Se", "8f", 0.2142, 0.1096, 0.1583]], "relaxed_in": "r²SCAN+rVV10", "starting_structure": "a measured one from the Crystallography Open Database"}, "values": {"host_band_gap_eV": 2.14, "stable_charges": [1, -1], "transition_levels": [{"charges": "+1/-1", "above_valence_band_eV": 1.47, "below_conduction_band_eV": 0.67}]}, "ground_state": {"method": "r²SCAN+rVV10", "program": "our DFT code", "energy_above_hull_meV_per_atom": 0, "magnetic_order": "none"}, "notes_on_the_results": {"notes": ["Charges from +1 to −1 were calculated, in a supercell of 60 atoms whose images lie 11.4 Å apart. There, at one mean-value k-point, away from Γ, VASP relaxed twelve defect structures with PBEsol, and then, with r²SCAN+rVV10, the best at each charge that the defect held. A relaxation stops, often at its first step in the second functional, once it is predicted to gain under 4 meV more in the first or 8 meV in the second, and that gain is counted. One that runs out of steps may have up to 50 meV left. The size correction (after Kumagai and Oba) uses a static permittivity taken as 7.7 to 17.9 by axis. In our DFT code's perturbation theory with r²SCAN a polar vibration is too near zero in frequency to fix the permittivity, and that vibration is taken as real and very soft. Of three sites it is on the one that is lowest at a charge of +1, by 0.11 and 0.23 eV in PBEsol. Its other charges were started only there, and on another site its levels may differ.", "As the Fermi level rises through the gap, the defect's charge goes from +1 to −1. (+1/−1) lies 1.47 eV above the valence-band top and 0.67 eV below the conduction-band bottom. It takes more than one electron at once (negative U), and there the charge 0 lies 0.26 eV higher.", "Counting from the valence-band top, the study from r²SCAN+rVV10's energies, in HSE06's gap of 1.9 eV, has (+1/−1) at 1.16 eV. That puts (+1/−1) 0.73 eV below HSE06's conduction-band bottom.", "At a charge of +1, it has 1 P at 2.22 Å, where Se had 1 P at 2.17 Å, and one Hg atom has moved 0.8 Å away from the defect's site. At a charge of −1, it has 2 Hg at 2.73 to 3.20 Å, 1 P at 3.11 Å and 1 Se at 3.32 Å, where Se had 1 P at 2.17 Å and 1 Hg at 2.73 Å, and lies 1.0 Å off the site."]}, "run_times": {"this_property": ["Our DFT code, r²SCAN DFPT permittivity and Born charges with their ground state (20 atoms, 50 k-points, further k-points of its own for the field's response): 5.8 min on 16 vCPUs (Intel Xeon).", "Our DFT code, RPA@r²SCAN dielectric matrix at one q-point with its ground state (20 atoms, 3 k-points, 2,125 empty bands, 100 eV screening cutoff): 2.5 min on 16 vCPUs (Intel Xeon).", "Our DFT code, DD-RSH-CAM single point (20 atoms, 30 k-points): 5.2 min on 32 vCPUs (Intel Xeon).", "Our DFT code, DD-RSH-CAM's screened stand-in single point with band energies (20 atoms, 30 k-points, bands at 4 k-points): 7.0 min on 32 vCPUs (Intel Xeon).", "Our DFT code, r²SCAN single point (20 atoms, 24 k-points): 17 s on 4 vCPUs (AMD EPYC).", "Our DFT code, r²SCAN single point (20 atoms, 105 k-points): 13 s on 16 vCPUs (AMD EPYC).", "Our DFT code, r²SCAN single point with band energies, 3 runs (20 atoms): from 7 s (45 k-points, bands at 4 k-points) to 27 s (24 k-points, bands at 67 k-points) on 16 vCPUs, summing to 53 s.", "Our DFT code, r²SCAN single point with band energies, 2 runs (20 atoms, 24 k-points): 19 s (bands at 5 k-points) and 24 s (bands at 8 k-points) on 4 vCPUs (AMD EPYC).", "Our DFT code, HSE06 single point with band energies (20 atoms, 30 k-points, bands at 4 k-points): 3.0 min on 32 vCPUs (Intel Xeon).", "Our DFT code, r²SCAN DFPT Γ-point phonons, permittivity and Born charges with their ground state (20 atoms, 50 k-points, further k-points of its own for the field's response): 1.8 min on 16 vCPUs (AMD EPYC).", "pydefect, finite-size charge corrections, 31 runs: 2 to 5 s each on 4 vCPUs, summing to 87 s.", "Its runs, timed or not, include those on the perfect crystal, and the semilocal search for the defect's structures."]}}